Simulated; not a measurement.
{"formula": "Ta3Mo4Cr", "space_group": "P4/mmm", "property": "plasma frequency and Fermi velocity", "method": {"name": "r²SCAN", "program": "The DFT code and BoltzTraP2 26.3.1", "known_error": "In our tests on 28 metals, its plasma frequencies missed the measured ones by 13% in the median and were mostly too high, most of all in the magnets Fe and FeSn, at 1.7 and 2.6 times the measured."}, "notes": ["BoltzTraP2 interpolated the bands from 396 irreducible k-points. The sums over the Fermi surface are at 300 K, without spin–orbit coupling. The plasma frequency is Drude's, unscreened. All electrons are taken to have one mean free path λ, which isn't calculated. Correlations that make electrons heavier are left out.", "The remaining notes are on the crystal's structure and ground state.", "r²SCAN puts the magnetic metals Cr, Fe and Co too low in energy beside many of their compounds, so one that has been made can seem unstable, most of all where that element is among its competing phases."], "structure": {"cell": {"a": 3.167, "c": 12.69}, "sites": [["Ta", "1a", 0, 0, 0], ["Ta", "2g", 0, 0, 0.2553], ["Mo", "2h", 0.5, 0.5, 0.129], ["Mo", "2h", 0.5, 0.5, 0.3857], ["Cr", "1b", 0, 0, 0.5]], "relaxed_in": "r²SCAN", "starting_structure": "a calculated one from the Alexandria database"}, "values": {"plasma_frequency_eV": 6.68, "rms_fermi_velocity_1e5_m_per_s": 7.55, "resistivity_times_mean_free_path_1e-16_ohm_m2": 8.84, "lowest_plasma_frequency_eV": 5.77, "highest_plasma_frequency_eV": 7.1, "resistivity_times_mean_free_path_along_best_axis_1e-16_ohm_m2": 7.88, "resistivity_times_mean_free_path_along_worst_axis_1e-16_ohm_m2": 11.7}, "ground_state": {"method": "r²SCAN", "program": "dft", "energy_above_hull_meV_per_atom": 100, "magnetic_order": "none"}, "notes_on_the_results": {"notes": ["The plasma frequency is 7.10 eV in the ab plane and 5.77 along c, with a root mean square of 6.68. On their own k-mesh, these sums have 0.48 states per eV and atom at the Fermi level.", "The resistivity times λ is 7.88 × 10⁻¹⁶ Ω m² in the ab plane and 11.7 along c, with a harmonic mean of 8.84."]}, "run_times": {"this_property": ["r²SCAN single point with band energies, 2 runs (8 atoms, 324 k-points): 22 s (bands at 77 k-points) and 26 s (bands at 180 k-points) on 4 vCPUs (Intel Xeon).", "r²SCAN single point with band energies, 3 runs (8 atoms, 324 k-points): from 9 s (bands at 396 k-points) to 31 s (bands at 320 k-points) on 16 vCPUs, summing to 49 s.", "BoltzTraP2, band interpolation and Boltzmann transport, 3 runs (8 atoms): from 11 s (7 bands, 77 irreducible k-points) to 21 s (8 bands, 396 irreducible k-points) on 4 vCPUs (Intel Xeon), summing to 48 s.", "Together these used 19 vCPU-minutes."]}}